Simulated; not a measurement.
{"formula": "Rb2Cd3Sn2S8", "space_group": "P-1", "property": "relaxed structure and formation energy", "method": {"name": "r²SCAN+rVV10", "program": "dft"}, "notes": ["A learned potential took the relaxation's first steps, and DFT finished it. No distortion of lower symmetry was looked for, except any that an order of spins or orbitals brings, so the crystal may be unstable against one.", "The values with spin–orbit coupling rest on a further run, with no atom moved. All the others leave it out.", "The hull is built from a list of measured and predicted phases of these elements, in the same method. Most of those were relaxed by a learned potential and then loosely by DFT, which in a few left the potential's cell as it was.", "A label such as Cd1 counts that element's sites, in the structure's order.", "The formation energy is relative to bcc Rb, hcp Cd, grey Sn and orthorhombic S₈.", "Our list of phases has no other structure of this formula, so none was compared.", "The gap in r²SCAN+rVV10 is typically 20 to 30% too narrow, by our tests."], "structure": {"cell": {"a": 6.753, "b": 8.178, "c": 8.402, "alpha": 105.37, "beta": 91.05, "gamma": 110.82}, "sites": [["Rb", "2i", 0.3718, 0.5324, 0.7394], ["Cd", "1a", 0, 0, 0], ["Cd", "2i", 0.1682, 0.9475, 0.613], ["Sn", "2i", 0.2539, 0.8138, 0.2127], ["S", "2i", 0.0153, 0.6988, 0.9605], ["S", "2i", 0.1663, 0.6569, 0.4194], ["S", "2i", 0.2315, 0.1097, 0.3555], ["S", "2i", 0.4019, 0.1722, 0.8665]], "relaxed_in": "r²SCAN+rVV10", "before_relaxation": {"source": "a calculated one from the Open Quantum Materials Database", "space_group": "P-1", "cell": {"a": 6.837, "b": 8.225, "c": 8.742, "alpha": 105.55, "beta": 90.98, "gamma": 110.8}, "sites": [["Rb", "2i", 0.3711, 0.54, 0.7481], ["Cd", "1a", 0, 0, 0], ["Cd", "2i", 0.1672, 0.9464, 0.6077], ["Sn", "2i", 0.2535, 0.8187, 0.2201], ["S", "2i", 0.0148, 0.7015, 0.9748], ["S", "2i", 0.1604, 0.6541, 0.415], ["S", "2i", 0.2311, 0.1139, 0.3599], ["S", "2i", 0.4022, 0.1658, 0.8557]]}}, "values": {"formation_energy_eV_per_atom": -0.813, "energy_above_hull_meV_per_atom": 64, "cohesive_energy_eV_per_atom": 3.29, "band_gap_eV": 2.28, "gap_is_direct": false, "least_direct_gap_eV": 2.35, "density_g_per_cm3": 4.01, "volume_Å3_per_atom": 27.66, "magnetic_order": "none", "formation_energy_with_spin_orbit_eV_per_atom": -0.811, "band_gap_with_spin_orbit_eV": 2.28, "least_direct_gap_with_spin_orbit_eV": 2.35, "dimensions_of_bonding": 3, "is_polar": false, "nearest_neighbours_Å": {"Sn–S": 2.39, "Cd–S": 2.44, "Rb–S": 3.46}, "neighbours": {"Rb": "9 S at 3.46 to 4.05 Å [1 more S at 4.28 Å]", "Cd1": "6 S (2 at 2.44, 2 at 2.97 and 2 at 3.10 Å, the nearest two 180° apart) [CdS₆ octahedron, uneven bonds, angles 81 to 99°]", "Cd2": "4 S at 2.48 to 2.79 Å [CdS₄, with angles of 90 to 134°]", "Sn": "4 S (2 at 2.39, 1 at 2.40 and 1 at 2.46 Å) [SnS₄ tetrahedron, angles 102 to 118°]", "S1": "1 Sn at 2.39 Å, 1 Cd at 2.44 Å (Sn–S–Cd 90°) and 2 Rb at 3.50 and 4.00 Å", "S2": "1 Sn at 2.39 Å, 1 Cd at 2.49 Å (Sn–S–Cd 88°) and 3 Rb (1 at 3.48, 1 at 3.54 and 1 at 4.05 Å)", "S3": "1 Sn at 2.46 Å, 3 Cd (1 at 2.60, 1 at 2.79 and 1 at 3.10 Å) and 2 Rb at 3.48 and 3.86 Å", "S4": "1 Sn at 2.40 Å, 2 Cd at 2.48 and 2.97 Å and 2 Rb at 3.46 and 3.48 Å"}, "shortest_distances_of_other_pairs_Å": {"Cd–Sn": 3.38, "Cd–Cd": 3.41}, "lowest_mixture_of_other_formulas": [{"formula": "Rb2Sn2S5", "space_group": "C2/c", "share_of_atoms": 0.6, "formation_energy_eV_per_atom": -0.938, "structure_is_by_analogy": true}, {"formula": "CdS", "space_group": "P6_3mc", "share_of_atoms": 0.4, "formation_energy_eV_per_atom": -0.786, "structure_is_from": "the Materials Project"}], "energy_above_that_mixture_meV_per_atom": 64}, "notes_on_the_results": {"notes": ["Through its 6 S, Cd1 shares edges with 2 Cd and 2 Sn, and corners with 2 Cd (Cd–S–Cd 134°) and 2 Sn. Through its 4 S, Cd2 shares edges with 2 Cd and 1 Sn, and corners with 1 Cd (Cd–S–Cd 134°) and 2 Sn. Through its 4 S, Sn shares edges with 2 Cd, and corners with 3 Cd. That count leaves out Rb.", "No moments survive from a start with parallel spins.", "The band gap is indirect, from the zone-boundary point k = (0.5, −0.5, 0) to Γ. The least direct gap lies at Γ. Here k is in the reciprocal axes of the conventional cell."], "on_the_method": {"known_error": "On compounds with a large volume per atom in our tests, it missed measured formation enthalpies by 0.06 eV per atom and volumes by 1.7% on average. Its competing phases and elements may have used any of our builds. Put on one zero, their energies agreed within 0.13 meV per atom in nine of ten, but about one magnetic run in fifty ended in another state."}}, "run_times": {"relaxation_and_ground_state": ["The learned potential PET-MAD, first guess at the structure, which DFT may not use (15 atoms): 9 s on 4 vCPUs (Intel Xeon).", "r²SCAN+rVV10 single point, 2 runs (15 atoms): 11 s (120 k-points) and 14 s (36 k-points, spin-polarised) on 16 vCPUs.", "r²SCAN+rVV10 single point (15 atoms, 18 k-points): 22 s on 4 vCPUs (Intel Xeon).", "r²SCAN+rVV10 relaxation (15 atoms, 36 k-points, 7 steps): 12 s on 16 vCPUs (Intel Xeon).", "r²SCAN+rVV10 single point with band energies, 2 runs (15 atoms, 36 k-points): 14 s (bands at 37 k-points) and 19 s (bands at 116 k-points) on 16 vCPUs (Intel Xeon).", "r²SCAN+rVV10+SOC single point with band energies (15 atoms, 18 k-points, bands at 11 k-points): 20 s on 16 vCPUs (Intel Xeon).", "Together these used 26 vCPU-minutes."]}}